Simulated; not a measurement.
{"formula": "C10H6Cl4GaNSe2", "space_group": "P-1", "property": "effective masses", "method": {"name": "r²SCAN+rVV10 without spin–orbit coupling or phonons, as the bare bands' conductivity masses, averaged over each edge's carriers at 300 K", "program": "The DFT code and BoltzTraP2 26.3.1"}, "notes": ["A carrier's mass is the harmonic mean over directions.", "The distance to the next band is the least at one k-point, among the states within 0.1 eV of the edge.", "Values are capped at 50 mₑ. A heavier mass is only rough, and the interpolation's noise can make it far too light.", "Coordinates of k are in the reciprocal axes of the conventional cell."], "caution": "The crystal's structure or ground state is in some doubt; see the notes after the results.", "values": {"electron_mass_mₑ": 5.1, "electron_masses_by_direction_mₑ": {"at 11° from b": 2.1, "at 16° from a": 9.6, "at 3° from the normal to the ab plane": "over 50"}, "electron_density_of_states_mass_mₑ": 5.9, "effective_density_of_conduction_states_at_300_K_per_cm3": 3.6e+20, "conduction_bottom_at": "zone-boundary point k = (0.5, 0.5, −0.5)", "distance_to_the_next_conduction_band_eV": 0.18, "hole_mass_mₑ": 5.0, "hole_masses_by_direction_mₑ": {"along a": 2.0, "at 4° from b": 12, "at 2° from the normal to the ab plane": "over 50"}, "hole_density_of_states_mass_mₑ": 5.6, "effective_density_of_valence_states_at_300_K_per_cm3": 3.3e+20, "valence_top_at": "Γ", "distance_to_the_next_valence_band_eV": 0.29}, "structure": {"cell": {"a": 7.485, "b": 9.76, "c": 10.176, "alpha": 100.22, "beta": 104.69, "gamma": 94.38}, "sites": [["N", "2i", 0.0676, 0.3714, 0.4894], ["H", "2i", 0.0676, 0.8969, 0.1907], ["H", "2i", 0.2052, 0.6827, 0.2299], ["H", "2i", 0.2668, 0.326, 0.7233], ["H", "2i", 0.3878, 0.6667, 0.465], ["H", "2i", 0.3953, 0.1047, 0.7549], ["H", "2i", 0.438, 0.8674, 0.6615], ["Ga", "2i", 0.3769, 0.2928, 0.091], ["C", "2i", 0.1037, 0.1359, 0.3874], ["C", "2i", 0.136, 0.2518, 0.503], ["C", "2i", 0.1495, 0.8919, 0.2938], ["C", "2i", 0.1767, 0.0083, 0.4043], ["C", "2i", 0.2251, 0.771, 0.3156], ["C", "2i", 0.2433, 0.2375, 0.6374], ["C", "2i", 0.2823, -0.001, 0.54], ["C", "2i", 0.3125, 0.1155, 0.6538], ["C", "2i", 0.3285, 0.7621, 0.4486], ["C", "2i", 0.3562, 0.874, 0.5589], ["Se", "2i", 0.0384, 0.8359, 0.7804], ["Se", "2i", 0.0691, 0.6122, 0.6741], ["Cl", "2i", 0.1239, 0.3562, 0.974], ["Cl", "2i", 0.3244, 0.0673, 0.0864], ["Cl", "2i", 0.3833, 0.677, 0.9907], ["Cl", "2i", 0.4412, 0.4148, 0.3039]], "relaxed_in": "r²SCAN+rVV10", "starting_structure": "a measured one from the Crystallography Open Database"}, "ground_state": {"method": "r²SCAN+rVV10", "program": "dft", "energy_above_hull_meV_per_atom": 221, "magnetic_order": "none"}, "notes_on_the_results": {"notes": ["Electrons, whose edge lies at the zone-boundary point k = (0.5, 0.5, −0.5): 2.11 mₑ at 11° from b, 9.64 at 16° from a and 90 at 3° from the normal to the ab plane, with a harmonic mean of 5.10. Their density-of-states mass, with all bands and valleys, is 5.92 mₑ. At the edge's own wavevector, the next band lies 0.35 eV higher. Among the states within 0.1 eV of the edge, that vertical distance falls to about 0.18 eV.", "Holes, whose edge lies at Γ: 1.96 mₑ along a, 12.2 at 4° from b and 190 at 2° from the normal to the ab plane, with a harmonic mean of 5.02. Their density-of-states mass, with all bands and valleys, is 5.55 mₑ. At the edge's own wavevector, the next band lies 0.43 eV lower. Among the states within 0.1 eV of the edge, that vertical distance falls to about 0.29 eV.", "The remaining notes are on the crystal's structure and ground state.", "Its volume ends 6% smaller than in the measured structure from which it began. The calculation leaves out thermal and zero-point expansion.", "In our tests on crystals of molecules, so narrow a gap in r²SCAN+rVV10 was typically 25 to 40% narrower than HSE06's, which may itself be too narrow."], "on_the_method": {"known_error": "We have no test on crystals of molecules or on bands as narrow as its electrons' and holes', whose masses depend strongly on the functional, and whose real carriers often hop as small polarons."}}, "run_times": {"this_property": ["r²SCAN+rVV10 single point with band energies, 5 runs (48 atoms, 18 k-points): from 19 s (bands at 50 k-points) to 56 s (bands at 320 k-points) on 16 vCPUs, summing to 3.1 min.", "BoltzTraP2, band interpolation and Boltzmann transport (48 atoms, 4 bands, 303 irreducible k-points): 3 s on 4 vCPUs (AMD EPYC).", "Together these used 50 vCPU-minutes."]}}